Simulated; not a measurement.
{"formula": "TiGeAs", "space_group": "P4/nmm", "property": "relaxed structure and formation energy", "method": {"name": "r²SCAN", "program": "dft", "known_error": "On compounds other than oxides and halides in our tests, it missed measured formation enthalpies by 0.06 eV per atom and volumes by 1.6% on average. Its competing phases and elements may have used any of our builds. Put on one zero, their energies agreed within 0.13 meV per atom in nine of ten, but about one magnetic run in fifty ended in another state."}, "notes": ["A learned potential took the relaxation's first steps, and DFT finished it. No distortion of lower symmetry was looked for, except any that an order of spins or orbitals brings, so the crystal may be unstable against one.", "The hull is built from a list of measured and predicted phases of these elements, in the same method. Most of those were relaxed by a learned potential and then loosely by DFT, which in a few left the potential's cell as it was.", "In our tests the cohesive energies of 22 transition metals missed by 0.4 eV per atom on average, and a compound carries its elements' errors in proportion.", "The states at the Fermi level are averaged over about 0.1 eV.", "The formation energy is relative to ω-Ti (lower in r²SCAN than its usual form), diamond Ge and black As (not its usual form).", "Our list of phases has no other structure of this formula, so none was compared."], "values": {"formation_energy_eV_per_atom": -0.578, "energy_above_hull_meV_per_atom": 129, "cohesive_energy_eV_per_atom": 4.39, "band_gap_eV": 0.0, "states_at_fermi_level_per_eV_per_atom": 0.35, "unenhanced_sommerfeld_coefficient_mJ_per_K2_per_mol_of_atoms": 0.82, "density_g_per_cm3": 6.52, "volume_Å3_per_atom": 16.58, "magnetic_order": "none", "dimensions_of_bonding": 3, "is_polar": false, "nearest_neighbours_Å": {"Ge–Ge": 2.51, "Ti–As": 2.67}, "neighbours": {"Ti": "5 As (4 at 2.67 and 1 at 2.76 Å) and 4 Ge at 2.76 Å", "Ge": "4 Ge at 2.51 Å and 4 Ti at 2.76 Å", "As": "5 Ti (4 at 2.67 and 1 at 2.76 Å) and 4 As at 3.10 Å"}, "shortest_distances_of_other_pairs_Å": {"Ti–Ti": 3.54}, "lowest_mixture_of_other_formulas": [{"formula": "TiAs", "space_group": "P6_3/mmc", "share_of_atoms": 0.667, "formation_energy_eV_per_atom": -1.06, "structure_is_from": "the Materials Project"}, {"formula": "Ge", "share_of_atoms": 0.333}], "energy_above_that_mixture_meV_per_atom": 129}, "structure": {"origin_choice": 2, "cell": {"a": 3.544, "c": 7.92}, "sites": [["Ti", "2c", 0.25, 0.25, 0.2672], ["Ge", "2a", 0.75, 0.25, 0], ["As", "2c", 0.25, 0.25, 0.6154]], "relaxed_in": "r²SCAN", "before_relaxation": {"source": "a calculated one from the Alexandria database", "space_group": "P4/nmm", "origin_choice": 2, "cell": {"a": 3.569, "c": 7.927}, "sites": [["Ti", "2c", 0.25, 0.25, 0.2662], ["Ge", "2a", 0.75, 0.25, 0], ["As", "2c", 0.25, 0.25, 0.6145]]}}, "notes_on_the_results": {"notes": ["Through its 5 As, Ti shares edges with 8 Ti, and corners with 4 Ti (Ti–As–Ti 139°). That count leaves out Ge.", "The relaxed crystal is itself among the listed phases, one built by analogy with a form of TiGeSb.", "No lower state came from starting with parallel spins."]}, "run_times": {"relaxation_and_ground_state": ["The learned potential PET-MAD, first guess at the structure, which DFT may not use (6 atoms): 8 s on 4 vCPUs (AMD EPYC).", "r²SCAN single point, 5 runs (6 atoms): from 7 s (294 k-points, light settings) to 12 s (968 k-points) on 4 vCPUs (Intel Xeon), summing to 50 s.", "r²SCAN relaxation (6 atoms, 384 k-points, 6 steps): 13 s on 4 vCPUs (Intel Xeon).", "r²SCAN relaxation (6 atoms, 968 k-points, 4 steps): 9 s on 16 vCPUs (AMD EPYC).", "r²SCAN single point with band energies (6 atoms, 432 k-points, bands at 214 k-points): 23 s on 4 vCPUs (Intel Xeon).", "Together these used 8.7 vCPU-minutes."]}}